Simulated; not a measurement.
{"material": "amorphous Sc₀.₈Si₀.₂O₁.₆ on GaN", "family": "amorphous insulators on GaN and silicon carbide", "design": {"channel": "GaN", "host": "Sc", "guest": "Si", "share": 0.2, "nitrogen": 0}, "what": "one periodic stack of amorphous Sc₀.₈Si₀.₂O₁.₆ and GaN(0001), with two interfaces", "formula": "Ga120Sc36H18N120O81Si9", "method": "Quenched from the melt with the learned potential PET-MAD, and partly relaxed in r²SCAN with the channel's inner planes held. The barriers use this stack's line-up, HSE06 edges for the channel, and dielectric-dependent PBE0 edges for the vibrating glass. The channel is two mirrored halves, whose backs are capped with hydrogen and face each other across a gap.", "check_against_measurements": {"summary": "Barriers for holes were compared with 18 photoemission values from three groups, mostly of simple oxides on GaN. A change of insulator within one group's values was 0.63 eV off, against 1.03 eV for predicting no change, but among the metal oxides alone it was hardly better than predicting no change. Barriers for electrons failed the same check (1.6 eV off, no better than no change), and oxynitrides, the interface's own dipole and the other properties are unchecked.", "properties": {"barrier for holes": {"bar": "missed, with an error in a change of 0.63 eV, where 0.5 was allowed and predicting no change gives 1.03", "least_change_taken_as_resolved": "0.65 eV"}}, "failed": {"barrier for electrons": "an error in a change of 1.63 eV, against a bar of 0.50 and 1.60 for predicting no change"}}, "known_limit": "Against 12 measured cases on GaN and SiC, ten of this method's conduction edges were within about 0.8 eV, as often high as low. MgO's was about 3 eV too low, and that of an oxide of Al and Ti 1.5 eV too high. So a change in the barrier for electrons between insulators was no better than predicting none.", "caveats": ["By our own rule, a cell is partly crystallised if its cations' strongest Bragg peak is over half a perfect crystal's. Glassy ones have 0.15 to 0.4 of it, and some lie between.", "The hybrid's gaps of these glasses can miss those of real films by about 2 eV either way. Silica's is 9.9 eV against a measured 8.9 (Afanas'ev and Stesmans, 2000), and MgO's barriers on GaN are 2.3 eV for holes and 0.1 for electrons, against a measured 1.2 and 2.8 (Supardan and colleagues, 2019)."], "quench_ps": 13.8, "partly_crystallised": false, "strongest_bragg_peak_of_the_cations": 0.311, "barriers_ev": {"electrons": 2.692, "holes": 0.64}, "r2scan_gap_at_one_k_point_ev": 2.065, "largest_force_left_ev_angstrom": 0.233, "structure_from_learned_potential": {"lattice_angstrom": [[9.567, 5.524, 0.0], [-9.567, 5.524, 0.0], [0.0, 0.0, 46.269]], "sites_fractional": [["Ga", 0.0056, 0.4942, 0.6061], ["Ga", 0.1706, 0.8274, 0.6073], ["Ga", 0.0002, 0.9914, 0.6053], ["Ga", 0.1687, 0.3309, 0.6057], ["Ga", 0.3355, 0.6616, 0.6087], ["Ga", 0.3361, 0.1652, 0.5998], ["Ga", 0.5035, 0.4997, 0.6059], ["Ga", 0.6701, 0.8277, 0.6061], ["Ga", 0.5056, 0.9987, 0.6088], ["Ga", 0.671, 0.3258, 0.6086], ["Ga", 0.836, 0.6586, 0.6058], ["Ga", 0.8381, 0.1617, 0.6062], ["N", 0.1724, 0.6636, 0.5923], ["N", 0.3377, 0.9975, 0.5937], ["N", 0.1677, 0.1619, 0.5921], ["N", 0.3362, 0.4975, 0.5926], ["N", 0.5017, 0.8305, 0.594], ["N", 0.5046, 0.3314, 0.5929], ["N", 0.672, 0.6635, 0.5918], ["N", 0.8351, 0.9937, 0.5915], ["N", 0.6691, 0.1616, 0.5932], ["N", 0.8351, 0.4917, 0.593], ["N", 0.0042, 0.8263, 0.5924], ["N", 0.0016, 0.328, 0.5916], ["Ga", 0.1677, 0.6659, 0.5506], ["Ga", 0.3339, 0.9976, 0.5501], ["Ga", 0.1653, 0.1663, 0.5494], ["Ga", 0.3337, 0.5006, 0.5505], ["Ga", 0.4999, 0.8326, 0.5512], ["Ga", 0.5026, 0.335, 0.5499], ["Ga", 0.6679, 0.667, 0.55], ["Ga", 0.833, 0.9992, 0.55], ["Ga", 0.667, 0.1661, 0.5509], ["Ga", 0.8337, 0.4986, 0.5507], ["Ga", 0.0005, 0.832, 0.5503], ["Ga", 0.9996, 0.3327, 0.55], ["N", 0.0, 0.5, 0.5364], ["N", 0.1667, 0.8333, 0.5364], ["N", 0.0, 0.0, 0.5364], ["N", 0.1667, 0.3333, 0.5364], ["N", 0.3333, 0.6667, 0.5364], ["N", 0.3333, 0.1667, 0.5364], ["N", 0.5, 0.5, 0.5364], ["N", 0.6667, 0.8333, 0.5364], ["N", 0.5, 0.0, 0.5364], ["N", 0.6667, 0.3333, 0.5364], ["N", 0.8333, 0.6667, 0.5364], ["N", 0.8333, 0.1667, 0.5364], ["Ga", 0.0, 0.5, 0.4941], ["Ga", 0.1667, 0.8333, 0.4941], ["Ga", 0.0, 0.0, 0.4941], ["Ga", 0.1667, 0.3333, 0.4941], ["Ga", 0.3333, 0.6667, 0.4941], ["Ga", 0.3333, 0.1667, 0.4941], ["Ga", 0.5, 0.5, 0.4941], ["Ga", 0.6667, 0.8333, 0.4941], ["Ga", 0.5, 0.0, 0.4941], ["Ga", 0.6667, 0.3333, 0.4941], ["Ga", 0.8333, 0.6667, 0.4941], ["Ga", 0.8333, 0.1667, 0.4941], ["N", 0.1667, 0.6667, 0.4803], ["N", 0.3333, 1.0, 0.4803], ["N", 0.1667, 0.1667, 0.4803], ["N", 0.3333, 0.5, 0.4803], ["N", 0.5, 0.8333, 0.4803], ["N", 0.5, 0.3333, 0.4803], ["N", 0.6667, 0.6667, 0.4803], ["N", 0.8333, 1.0, 0.4803], ["N", 0.6667, 0.1667, 0.4803], ["N", 0.8333, 0.5, 0.4803], ["N", 0.0, 0.8333, 0.4803], ["N", 1.0, 0.3333, 0.4803], ["Ga", 0.1667, 0.6667, 0.438], ["Ga", 0.3333, 1.0, 0.438], ["Ga", 0.1667, 0.1667, 0.438], ["Ga", 0.3333, 0.5, 0.438], ["Ga", 0.5, 0.8333, 0.438], ["Ga", 0.5, 0.3333, 0.438], ["Ga", 0.6667, 0.6667, 0.438], ["Ga", 0.8333, 1.0, 0.438], ["Ga", 0.6667, 0.1667, 0.438], ["Ga", 0.8333, 0.5, 0.438], ["Ga", 0.0, 0.8333, 0.438], ["Ga", 1.0, 0.3333, 0.438], ["N", 0.0, 0.5, 0.4242], ["N", 0.1667, 0.8333, 0.4242], ["N", 0.0, 0.0, 0.4242], ["N", 0.1667, 0.3333, 0.4242], ["N", 0.3333, 0.6667, 0.4242], ["N", 0.3333, 0.1667, 0.4242], ["N", 0.5, 0.5, 0.4242], ["N", 0.6667, 0.8333, 0.4242], ["N", 0.5, 0.0, 0.4242], ["N", 0.6667, 0.3333, 0.4242], ["N", 0.8333, 0.6667, 0.4242], ["N", 0.8333, 0.1667, 0.4242], ["Ga", 0.0, 0.5, 0.3819], ["Ga", 0.1667, 0.8333, 0.3819], ["Ga", 0.0, 0.0, 0.3819], ["Ga", 0.1667, 0.3333, 0.3819], ["Ga", 0.3333, 0.6667, 0.3819], ["Ga", 0.3333, 0.1667, 0.3819], ["Ga", 0.5, 0.5, 0.3819], ["Ga", 0.6667, 0.8333, 0.3819], ["Ga", 0.5, 0.0, 0.3819], ["Ga", 0.6667, 0.3333, 0.3819], ["Ga", 0.8333, 0.6667, 0.3819], ["Ga", 0.8333, 0.1667, 0.3819], ["N", 0.1667, 0.6667, 0.368], ["N", 0.3333, 1.0, 0.368], ["N", 0.1667, 0.1667, 0.368], ["N", 0.3333, 0.5, 0.368], ["N", 0.5, 0.8333, 0.368], ["N", 0.5, 0.3333, 0.368], ["N", 0.6667, 0.6667, 0.368], ["N", 0.8333, 1.0, 0.368], ["N", 0.6667, 0.1667, 0.368], ["N", 0.8333, 0.5, 0.368], ["N", 0.0, 0.8333, 0.368], ["N", 1.0, 0.3333, 0.368], ["H", 0.3333, 1.0, 0.346], ["H", 0.1667, 0.1667, 0.346], ["H", 0.3333, 0.5, 0.346], ["H", 0.5, 0.8333, 0.346], ["H", 0.6667, 0.6667, 0.346], ["H", 0.6667, 0.1667, 0.346], ["H", 0.8333, 0.5, 0.346], ["H", 0.0, 0.8333, 0.346], ["H", 1.0, 0.3333, 0.346], ["Ga", 0.9911, 0.4915, 0.9993], ["Ga", 0.1652, 0.8328, 0.0016], ["Ga", 0.0012, 0.9997, 0.001], ["Ga", 0.1579, 0.3286, 0.9998], ["Ga", 0.3304, 0.6688, 0.9966], ["Ga", 0.3334, 0.1705, 1.0], ["Ga", 0.5054, 0.5104, 0.9958], ["Ga", 0.6654, 0.8291, 0.0059], ["Ga", 0.4967, 0.002, 0.0003], ["Ga", 0.6626, 0.3336, 0.0012], ["Ga", 0.8336, 0.66, 0.0028], ["Ga", 0.8252, 0.1614, 0.0035], ["N", 0.1614, 0.6609, 0.0125], ["N", 0.3309, 0.001, 0.0144], ["N", 0.1663, 0.1684, 0.0143], ["N", 0.3314, 0.5012, 0.0099], ["N", 0.4988, 0.8333, 0.0128], ["N", 0.4976, 0.3415, 0.0132], ["N", 0.6684, 0.6652, 0.015], ["N", 0.8319, 0.996, 0.0146], ["N", 0.659, 0.1643, 0.0149], ["N", 0.8309, 0.4932, 0.0157], ["N", 0.999, 0.8312, 0.0149], ["N", 0.9957, 0.3303, 0.0152], ["Ga", 0.1656, 0.6651, 0.0554], ["Ga", 0.333, 0.0007, 0.0564], ["Ga", 0.1673, 0.1674, 0.0562], ["Ga", 0.3336, 0.5002, 0.0545], ["Ga", 0.4983, 0.8333, 0.0563], ["Ga", 0.4996, 0.3351, 0.0556], ["Ga", 0.6664, 0.6646, 0.0571], ["Ga", 0.8345, 0.0002, 0.0572], ["Ga", 0.6651, 0.1666, 0.0568], ["Ga", 0.8336, 0.4985, 0.057], ["Ga", 0.0003, 0.8332, 0.0567], ["Ga", 0.0005, 0.3341, 0.0567], ["N", 0.0, 0.5, 0.07], ["N", 0.1667, 0.8333, 0.07], ["N", 0.0, 0.0, 0.07], ["N", 0.1667, 0.3333, 0.07], ["N", 0.3333, 0.6667, 0.07], ["N", 0.3333, 0.1667, 0.07], ["N", 0.5, 0.5, 0.07], ["N", 0.6667, 0.8333, 0.07], ["N", 0.5, 0.0, 0.07], ["N", 0.6667, 0.3333, 0.07], ["N", 0.8333, 0.6667, 0.07], ["N", 0.8333, 0.1667, 0.07], ["Ga", 0.0, 0.5, 0.1123], ["Ga", 0.1667, 0.8333, 0.1123], ["Ga", 0.0, 0.0, 0.1123], ["Ga", 0.1667, 0.3333, 0.1123], ["Ga", 0.3333, 0.6667, 0.1123], ["Ga", 0.3333, 0.1667, 0.1123], ["Ga", 0.5, 0.5, 0.1123], ["Ga", 0.6667, 0.8333, 0.1123], ["Ga", 0.5, 0.0, 0.1123], ["Ga", 0.6667, 0.3333, 0.1123], ["Ga", 0.8333, 0.6667, 0.1123], ["Ga", 0.8333, 0.1667, 0.1123], ["N", 0.1667, 0.6667, 0.1261], ["N", 0.3333, 1.0, 0.1261], ["N", 0.1667, 0.1667, 0.1261], ["N", 0.3333, 0.5, 0.1261], ["N", 0.5, 0.8333, 0.1261], ["N", 0.5, 0.3333, 0.1261], ["N", 0.6667, 0.6667, 0.1261], ["N", 0.8333, 1.0, 0.1261], ["N", 0.6667, 0.1667, 0.1261], ["N", 0.8333, 0.5, 0.1261], ["N", 0.0, 0.8333, 0.1261], ["N", 1.0, 0.3333, 0.1261], ["Ga", 0.1667, 0.6667, 0.1684], ["Ga", 0.3333, 1.0, 0.1684], ["Ga", 0.1667, 0.1667, 0.1684], ["Ga", 0.3333, 0.5, 0.1684], ["Ga", 0.5, 0.8333, 0.1684], ["Ga", 0.5, 0.3333, 0.1684], ["Ga", 0.6667, 0.6667, 0.1684], ["Ga", 0.8333, 1.0, 0.1684], ["Ga", 0.6667, 0.1667, 0.1684], ["Ga", 0.8333, 0.5, 0.1684], ["Ga", 0.0, 0.8333, 0.1684], ["Ga", 1.0, 0.3333, 0.1684], ["N", 0.0, 0.5, 0.1822], ["N", 0.1667, 0.8333, 0.1822], ["N", 0.0, 0.0, 0.1822], ["N", 0.1667, 0.3333, 0.1822], ["N", 0.3333, 0.6667, 0.1822], ["N", 0.3333, 0.1667, 0.1822], ["N", 0.5, 0.5, 0.1822], ["N", 0.6667, 0.8333, 0.1822], ["N", 0.5, 0.0, 0.1822], ["N", 0.6667, 0.3333, 0.1822], ["N", 0.8333, 0.6667, 0.1822], ["N", 0.8333, 0.1667, 0.1822], ["Ga", 0.0, 0.5, 0.2245], ["Ga", 0.1667, 0.8333, 0.2245], ["Ga", 0.0, 0.0, 0.2245], ["Ga", 0.1667, 0.3333, 0.2245], ["Ga", 0.3333, 0.6667, 0.2245], ["Ga", 0.3333, 0.1667, 0.2245], ["Ga", 0.5, 0.5, 0.2245], ["Ga", 0.6667, 0.8333, 0.2245], ["Ga", 0.5, 0.0, 0.2245], ["Ga", 0.6667, 0.3333, 0.2245], ["Ga", 0.8333, 0.6667, 0.2245], ["Ga", 0.8333, 0.1667, 0.2245], ["N", 0.1667, 0.6667, 0.2384], ["N", 0.3333, 1.0, 0.2384], ["N", 0.1667, 0.1667, 0.2384], ["N", 0.3333, 0.5, 0.2384], ["N", 0.5, 0.8333, 0.2384], ["N", 0.5, 0.3333, 0.2384], ["N", 0.6667, 0.6667, 0.2384], ["N", 0.8333, 1.0, 0.2384], ["N", 0.6667, 0.1667, 0.2384], ["N", 0.8333, 0.5, 0.2384], ["N", 0.0, 0.8333, 0.2384], ["N", 1.0, 0.3333, 0.2384], ["H", 0.3333, 1.0, 0.2604], ["H", 0.1667, 0.1667, 0.2604], ["H", 0.3333, 0.5, 0.2604], ["H", 0.5, 0.8333, 0.2604], ["H", 0.6667, 0.6667, 0.2604], ["H", 0.6667, 0.1667, 0.2604], ["H", 0.8333, 0.5, 0.2604], ["H", 0.0, 0.8333, 0.2604], ["H", 1.0, 0.3333, 0.2604], ["Sc", 0.0165, 0.1505, 0.6676], ["O", 0.4823, 0.6607, 0.8175], ["O", 0.8133, 0.153, 0.9644], ["O", 0.6368, 0.311, 0.7824], ["Sc", 0.6273, 0.68, 0.7872], ["O", 0.4436, 0.4572, 0.8545], ["O", 0.0541, 0.9284, 0.8026], ["O", 0.3414, 0.7256, 0.9585], ["O", 0.7743, 0.7683, 0.9233], ["O", 0.7688, 0.718, 0.8577], ["Si", 0.8189, 0.2697, 0.8905], ["Sc", 0.0754, 0.6432, 0.7307], ["O", 0.3579, 0.0004, 0.8446], ["O", 0.247, 0.3262, 0.9122], ["Sc", 0.7981, 0.4858, 0.9332], ["O", 0.0959, 0.9679, 0.9116], ["Sc", 0.3436, 0.8348, 0.6745], ["O", 0.158, 0.3201, 0.6447], ["Sc", 0.1654, 0.4695, 0.6721], ["O", 0.0555, 0.8172, 0.8632], ["O", 0.5116, 0.0012, 0.6496], ["O", 0.9198, 0.5098, 0.6996], ["O", 0.186, 0.1058, 0.8529], ["Sc", 0.5016, 0.6433, 0.6739], ["O", 0.8417, 0.5686, 0.7443], ["Sc", 0.514, 0.1883, 0.936], ["O", 0.0386, 0.2672, 0.7591], ["O", 0.2085, 0.8404, 0.744], ["O", 0.5507, 0.8454, 0.8621], ["O", 0.7088, 0.2863, 0.9111], ["Sc", 0.6426, 0.4666, 0.669], ["O", 0.4365, 0.2848, 0.6763], ["Sc", 0.8298, 0.7521, 0.7296], ["O", 0.0261, 0.3027, 0.6944], ["Si", 0.0604, 0.1426, 0.849], ["Sc", 0.4461, 0.2913, 0.7697], ["O", 0.6114, 0.4878, 0.9174], ["O", 0.13, 0.3058, 0.8572], ["O", 0.3601, 0.0637, 0.7765], ["Sc", 0.6859, 0.9936, 0.6684], ["O", 0.9978, 0.7977, 0.6981], ["O", 0.5304, 0.5228, 0.6447], ["O", 0.4791, 0.481, 0.7802], ["Sc", 0.1224, 0.3896, 0.893], ["O", 0.7695, 0.6196, 0.7969], ["O", 0.3457, 0.6531, 0.6491], ["Sc", 0.1775, 0.1471, 0.936], ["O", 0.9352, 0.4192, 0.8772], ["O", 0.8811, 0.3173, 0.797], ["O", 0.5132, 0.8162, 0.6939], ["Sc", 0.6256, 0.9132, 0.7308], ["O", 0.3473, 0.9985, 0.6962], ["Sc", 0.9348, 0.0078, 0.7812], ["O", 0.9557, 0.4331, 0.9596], ["O", 0.9304, 0.0225, 0.8688], ["Sc", 0.3776, 0.7371, 0.8902], ["O", 0.387, 0.1772, 0.9032], ["Sc", 0.9088, 0.8422, 0.8859], ["Si", 0.0338, 0.3756, 0.7811], ["Sc", 0.8284, 0.4796, 0.7874], ["O", 0.4986, 0.9532, 0.7545], ["O", 0.9748, 0.1256, 0.819], ["O", 0.1675, 0.4493, 0.8039], ["O", 0.9478, 0.6563, 0.9104], ["Sc", 0.9873, 0.81, 0.9423], ["O", 0.8168, 0.3187, 0.7417], ["Sc", 0.2461, 0.9959, 0.8791], ["O", 0.5053, 0.6428, 0.9031], ["O", 0.3391, 0.4503, 0.6932], ["O", 0.1852, 0.813, 0.6466], ["O", 0.6925, 0.6572, 0.6932], ["Sc", 0.0171, 0.653, 0.6666], ["O", 0.3424, 0.1823, 0.9603], ["Sc", 0.5316, 0.1632, 0.6828], ["O", 0.6741, 0.8179, 0.6465], ["Si", 0.9491, 0.2839, 0.9508], ["O", 0.3589, 0.2618, 0.7313], ["O", 0.7804, 0.8671, 0.8085], ["O", 0.1724, 0.1507, 0.6936], ["Si", 0.6145, 0.6349, 0.9271], ["O", 0.3061, 0.2443, 0.8027], ["O", 0.9894, 0.9341, 0.7447], ["Sc", 0.9119, 0.7599, 0.8236], ["O", 0.1898, 0.5864, 0.8996], ["Sc", 0.0498, 0.6308, 0.874], ["O", 0.6281, 0.0319, 0.8137], ["O", 0.8403, 0.9796, 0.6939], ["Sc", 0.1647, 0.6321, 0.8112], ["O", 0.996, 0.9788, 0.6447], ["O", 0.8561, 0.6372, 0.9646], ["O", 0.7613, 0.1417, 0.8695], ["Sc", 0.5714, 0.6685, 0.8557], ["O", 0.1797, 0.8386, 0.9605], ["O", 0.6456, 0.3599, 0.7076], ["Sc", 0.8908, 0.1972, 0.7248], ["O", 0.9829, 0.607, 0.8237], ["O", 0.7824, 0.0544, 0.7576], ["Sc", 0.8441, 0.8207, 0.6674], ["Sc", 0.3477, 0.4375, 0.8138], ["O", 0.843, 0.1371, 0.645], ["O", 0.6769, 0.1001, 0.7031], ["Sc", 0.443, 0.8893, 0.8304], ["Sc", 0.1583, 0.9798, 0.7157], ["O", 0.4617, 0.0013, 0.9598], ["Si", 0.3253, 0.8543, 0.9467], ["O", 0.0216, 0.9913, 0.9625], ["O", 0.3357, 0.8776, 0.9119], ["O", 0.8434, 0.6472, 0.6464], ["Si", 0.327, 0.2949, 0.6988], ["O", 0.058, 0.5331, 0.7682], ["O", 0.0942, 0.2865, 0.961], ["O", 0.6745, 0.77, 0.748], ["O", 0.2597, 0.7082, 0.8507], ["O", 0.1847, 0.6578, 0.6953], ["Sc", 0.6903, 0.1577, 0.779], ["Sc", 0.2505, 0.0526, 0.8139], ["Si", 0.7948, 0.4284, 0.7226], ["O", 0.5534, 0.6103, 0.9605], ["O", 0.6489, 0.3366, 0.9622], ["O", 0.9356, 0.2618, 0.9156], ["O", 0.3094, 0.8159, 0.794], ["Sc", 0.7654, 0.0123, 0.8393], ["Sc", 0.4237, 0.3724, 0.8925], ["O", 0.034, 0.5049, 0.6452], ["Si", 0.345, 0.9182, 0.7652], ["O", 0.6575, 0.3149, 0.6481]]}, "structure_after_r2scan": {"lattice_angstrom": [[9.567, 5.524, 0.0], [-9.567, 5.524, 0.0], [0.0, 0.0, 46.269]], "sites_fractional": [["Ga", 0.0055, 0.4979, 0.6063], ["Ga", 0.1708, 0.8306, 0.607], ["Ga", 0.0006, 0.9952, 0.6052], ["Ga", 0.1688, 0.3346, 0.6058], ["Ga", 0.3356, 0.6653, 0.6088], ["Ga", 0.3362, 0.1681, 0.6004], ["Ga", 0.5034, 0.5033, 0.606], ["Ga", 0.6699, 0.8313, 0.6061], ["Ga", 0.5059, 0.0021, 0.6086], ["Ga", 0.6709, 0.3297, 0.6085], ["Ga", 0.8362, 0.6624, 0.6058], ["Ga", 0.8381, 0.1649, 0.606], ["N", 0.1725, 0.6664, 0.5923], ["N", 0.3381, 0.0008, 0.5935], ["N", 0.1682, 0.1656, 0.5922], ["N", 0.3363, 0.501, 0.5926], ["N", 0.5017, 0.8336, 0.5938], ["N", 0.5044, 0.3348, 0.593], ["N", 0.6722, 0.6669, 0.5917], ["N", 0.8353, 0.9969, 0.5914], ["N", 0.6693, 0.1652, 0.5931], ["N", 0.8355, 0.4954, 0.5929], ["N", 0.0045, 0.8298, 0.5923], ["N", 0.0017, 0.3316, 0.5916], ["Ga", 0.1678, 0.6662, 0.5507], ["Ga", 0.3341, 0.9983, 0.5503], ["Ga", 0.1655, 0.1668, 0.5497], ["Ga", 0.3337, 0.5011, 0.5507], ["Ga", 0.4998, 0.833, 0.5513], ["Ga", 0.5026, 0.3355, 0.5501], ["Ga", 0.668, 0.6675, 0.5502], ["Ga", 0.8329, 0.9995, 0.5501], ["Ga", 0.667, 0.1665, 0.551], ["Ga", 0.8338, 0.4992, 0.5508], ["Ga", 0.0004, 0.8324, 0.5504], ["Ga", 0.9996, 0.3333, 0.5502], ["N", 0.0, 0.5, 0.5364], ["N", 0.1667, 0.8333, 0.5364], ["N", 0.0, 0.0, 0.5364], ["N", 0.1667, 0.3333, 0.5364], ["N", 0.3333, 0.6667, 0.5364], ["N", 0.3333, 0.1667, 0.5364], ["N", 0.5, 0.5, 0.5364], ["N", 0.6667, 0.8333, 0.5364], ["N", 0.5, 0.0, 0.5364], ["N", 0.6667, 0.3333, 0.5364], ["N", 0.8333, 0.6667, 0.5364], ["N", 0.8333, 0.1667, 0.5364], ["Ga", 0.0, 0.5, 0.4941], ["Ga", 0.1667, 0.8333, 0.4941], ["Ga", 0.0, 0.0, 0.4941], ["Ga", 0.1667, 0.3333, 0.4941], ["Ga", 0.3333, 0.6667, 0.4941], ["Ga", 0.3333, 0.1667, 0.4941], ["Ga", 0.5, 0.5, 0.4941], ["Ga", 0.6667, 0.8333, 0.4941], ["Ga", 0.5, 0.0, 0.4941], ["Ga", 0.6667, 0.3333, 0.4941], ["Ga", 0.8333, 0.6667, 0.4941], ["Ga", 0.8333, 0.1667, 0.4941], ["N", 0.1667, 0.6667, 0.4803], ["N", 0.3333, 1.0, 0.4803], ["N", 0.1667, 0.1667, 0.4803], ["N", 0.3333, 0.5, 0.4803], ["N", 0.5, 0.8333, 0.4803], ["N", 0.5, 0.3333, 0.4803], ["N", 0.6667, 0.6667, 0.4803], ["N", 0.8333, 1.0, 0.4803], ["N", 0.6667, 0.1667, 0.4803], ["N", 0.8333, 0.5, 0.4803], ["N", 0.0, 0.8333, 0.4803], ["N", 1.0, 0.3333, 0.4803], ["Ga", 0.1667, 0.6667, 0.438], ["Ga", 0.3333, 1.0, 0.438], ["Ga", 0.1667, 0.1667, 0.438], ["Ga", 0.3333, 0.5, 0.438], ["Ga", 0.5, 0.8333, 0.438], ["Ga", 0.5, 0.3333, 0.438], ["Ga", 0.6667, 0.6667, 0.438], ["Ga", 0.8333, 1.0, 0.438], ["Ga", 0.6667, 0.1667, 0.438], ["Ga", 0.8333, 0.5, 0.438], ["Ga", 0.0, 0.8333, 0.438], ["Ga", 1.0, 0.3333, 0.438], ["N", 0.0, 0.5, 0.4242], ["N", 0.1667, 0.8333, 0.4242], ["N", 0.0, 0.0, 0.4242], ["N", 0.1667, 0.3333, 0.4242], ["N", 0.3333, 0.6667, 0.4242], ["N", 0.3333, 0.1667, 0.4242], ["N", 0.5, 0.5, 0.4242], ["N", 0.6667, 0.8333, 0.4242], ["N", 0.5, 0.0, 0.4242], ["N", 0.6667, 0.3333, 0.4242], ["N", 0.8333, 0.6667, 0.4242], ["N", 0.8333, 0.1667, 0.4242], ["Ga", 0.0, 0.5, 0.3819], ["Ga", 0.1667, 0.8333, 0.3819], ["Ga", 0.0, 0.0, 0.3819], ["Ga", 0.1667, 0.3333, 0.3819], ["Ga", 0.3333, 0.6667, 0.3819], ["Ga", 0.3333, 0.1667, 0.3819], ["Ga", 0.5, 0.5, 0.3819], ["Ga", 0.6667, 0.8333, 0.3819], ["Ga", 0.5, 0.0, 0.3819], ["Ga", 0.6667, 0.3333, 0.3819], ["Ga", 0.8333, 0.6667, 0.3819], ["Ga", 0.8333, 0.1667, 0.3819], ["N", 0.1667, 0.6667, 0.368], ["N", 0.3333, 1.0, 0.368], ["N", 0.1667, 0.1667, 0.368], ["N", 0.3333, 0.5, 0.368], ["N", 0.5, 0.8333, 0.368], ["N", 0.5, 0.3333, 0.368], ["N", 0.6667, 0.6667, 0.368], ["N", 0.8333, 1.0, 0.368], ["N", 0.6667, 0.1667, 0.368], ["N", 0.8333, 0.5, 0.368], ["N", 0.0, 0.8333, 0.368], ["N", 1.0, 0.3333, 0.368], ["H", 0.3333, 1.0, 0.346], ["H", 0.1667, 0.1667, 0.346], ["H", 0.3333, 0.5, 0.346], ["H", 0.5, 0.8333, 0.346], ["H", 0.6667, 0.6667, 0.346], ["H", 0.6667, 0.1667, 0.346], ["H", 0.8333, 0.5, 0.346], ["H", 0.0, 0.8333, 0.346], ["H", 1.0, 0.3333, 0.346], ["Ga", 0.9909, 0.4943, 0.9994], ["Ga", 0.1643, 0.8364, 0.0016], ["Ga", 0.9986, 0.003, 0.001], ["Ga", 0.1555, 0.3309, 0.9996], ["Ga", 0.3304, 0.6759, 0.996], ["Ga", 0.3317, 0.1724, 0.9998], ["Ga", 0.5051, 0.5142, 0.9992], ["Ga", 0.6574, 0.8179, 0.9981], ["Ga", 0.4972, 0.0046, 0.0004], ["Ga", 0.6629, 0.3376, 0.0006], ["Ga", 0.8344, 0.6647, 0.0028], ["Ga", 0.8225, 0.1599, 0.0025], ["N", 0.1608, 0.6642, 0.0125], ["N", 0.3309, 0.0039, 0.0145], ["N", 0.1654, 0.1719, 0.0144], ["N", 0.3299, 0.5052, 0.0096], ["N", 0.4997, 0.8354, 0.0123], ["N", 0.4966, 0.3423, 0.0136], ["N", 0.6689, 0.6662, 0.0158], ["N", 0.8234, 0.9905, 0.0129], ["N", 0.6595, 0.1682, 0.0146], ["N", 0.8313, 0.497, 0.0153], ["N", 0.9996, 0.8358, 0.015], ["N", 0.993, 0.3307, 0.0151], ["Ga", 0.1657, 0.6656, 0.0553], ["Ga", 0.3332, 0.001, 0.0563], ["Ga", 0.1671, 0.1677, 0.0561], ["Ga", 0.3327, 0.5008, 0.0548], ["Ga", 0.5004, 0.8337, 0.0553], ["Ga", 0.4996, 0.3349, 0.0558], ["Ga", 0.667, 0.6668, 0.0571], ["Ga", 0.8315, 0.9976, 0.0557], ["Ga", 0.6653, 0.1671, 0.0564], ["Ga", 0.8334, 0.499, 0.0567], ["Ga", 0.0003, 0.8339, 0.0566], ["Ga", 0.9995, 0.3336, 0.0565], ["N", 0.0, 0.5, 0.07], ["N", 0.1667, 0.8333, 0.07], ["N", 0.0, 0.0, 0.07], ["N", 0.1667, 0.3333, 0.07], ["N", 0.3333, 0.6667, 0.07], ["N", 0.3333, 0.1667, 0.07], ["N", 0.5, 0.5, 0.07], ["N", 0.6667, 0.8333, 0.07], ["N", 0.5, 0.0, 0.07], ["N", 0.6667, 0.3333, 0.07], ["N", 0.8333, 0.6667, 0.07], ["N", 0.8333, 0.1667, 0.07], ["Ga", 0.0, 0.5, 0.1123], ["Ga", 0.1667, 0.8333, 0.1123], ["Ga", 0.0, 0.0, 0.1123], ["Ga", 0.1667, 0.3333, 0.1123], ["Ga", 0.3333, 0.6667, 0.1123], ["Ga", 0.3333, 0.1667, 0.1123], ["Ga", 0.5, 0.5, 0.1123], ["Ga", 0.6667, 0.8333, 0.1123], ["Ga", 0.5, 0.0, 0.1123], ["Ga", 0.6667, 0.3333, 0.1123], ["Ga", 0.8333, 0.6667, 0.1123], ["Ga", 0.8333, 0.1667, 0.1123], ["N", 0.1667, 0.6667, 0.1261], ["N", 0.3333, 1.0, 0.1261], ["N", 0.1667, 0.1667, 0.1261], ["N", 0.3333, 0.5, 0.1261], ["N", 0.5, 0.8333, 0.1261], ["N", 0.5, 0.3333, 0.1261], ["N", 0.6667, 0.6667, 0.1261], ["N", 0.8333, 1.0, 0.1261], ["N", 0.6667, 0.1667, 0.1261], ["N", 0.8333, 0.5, 0.1261], ["N", 0.0, 0.8333, 0.1261], ["N", 1.0, 0.3333, 0.1261], ["Ga", 0.1667, 0.6667, 0.1684], ["Ga", 0.3333, 1.0, 0.1684], ["Ga", 0.1667, 0.1667, 0.1684], ["Ga", 0.3333, 0.5, 0.1684], ["Ga", 0.5, 0.8333, 0.1684], ["Ga", 0.5, 0.3333, 0.1684], ["Ga", 0.6667, 0.6667, 0.1684], ["Ga", 0.8333, 1.0, 0.1684], ["Ga", 0.6667, 0.1667, 0.1684], ["Ga", 0.8333, 0.5, 0.1684], ["Ga", 0.0, 0.8333, 0.1684], ["Ga", 1.0, 0.3333, 0.1684], ["N", 0.0, 0.5, 0.1822], ["N", 0.1667, 0.8333, 0.1822], ["N", 0.0, 0.0, 0.1822], ["N", 0.1667, 0.3333, 0.1822], ["N", 0.3333, 0.6667, 0.1822], ["N", 0.3333, 0.1667, 0.1822], ["N", 0.5, 0.5, 0.1822], ["N", 0.6667, 0.8333, 0.1822], ["N", 0.5, 0.0, 0.1822], ["N", 0.6667, 0.3333, 0.1822], ["N", 0.8333, 0.6667, 0.1822], ["N", 0.8333, 0.1667, 0.1822], ["Ga", 0.0, 0.5, 0.2245], ["Ga", 0.1667, 0.8333, 0.2245], ["Ga", 0.0, 0.0, 0.2245], ["Ga", 0.1667, 0.3333, 0.2245], ["Ga", 0.3333, 0.6667, 0.2245], ["Ga", 0.3333, 0.1667, 0.2245], ["Ga", 0.5, 0.5, 0.2245], ["Ga", 0.6667, 0.8333, 0.2245], ["Ga", 0.5, 0.0, 0.2245], ["Ga", 0.6667, 0.3333, 0.2245], ["Ga", 0.8333, 0.6667, 0.2245], ["Ga", 0.8333, 0.1667, 0.2245], ["N", 0.1667, 0.6667, 0.2384], ["N", 0.3333, 1.0, 0.2384], ["N", 0.1667, 0.1667, 0.2384], ["N", 0.3333, 0.5, 0.2384], ["N", 0.5, 0.8333, 0.2384], ["N", 0.5, 0.3333, 0.2384], ["N", 0.6667, 0.6667, 0.2384], ["N", 0.8333, 1.0, 0.2384], ["N", 0.6667, 0.1667, 0.2384], ["N", 0.8333, 0.5, 0.2384], ["N", 0.0, 0.8333, 0.2384], ["N", 1.0, 0.3333, 0.2384], ["H", 0.3333, 1.0, 0.2604], ["H", 0.1667, 0.1667, 0.2604], ["H", 0.3333, 0.5, 0.2604], ["H", 0.5, 0.8333, 0.2604], ["H", 0.6667, 0.6667, 0.2604], ["H", 0.6667, 0.1667, 0.2604], ["H", 0.8333, 0.5, 0.2604], ["H", 0.0, 0.8333, 0.2604], ["H", 1.0, 0.3333, 0.2604], ["Sc", 0.0152, 0.1582, 0.6678], ["O", 0.4813, 0.6813, 0.8184], ["O", 0.812, 0.1625, 0.9633], ["O", 0.6357, 0.3344, 0.7822], ["Sc", 0.6251, 0.7006, 0.7877], ["O", 0.4426, 0.4861, 0.8573], ["O", 0.0497, 0.9482, 0.8027], ["O", 0.3396, 0.7382, 0.9582], ["O", 0.787, 0.8074, 0.9237], ["O", 0.7714, 0.7426, 0.8589], ["Si", 0.8201, 0.2944, 0.8905], ["Sc", 0.0727, 0.6675, 0.7302], ["O", 0.3578, 0.0284, 0.8443], ["O", 0.2466, 0.3493, 0.9127], ["Sc", 0.7936, 0.5078, 0.9329], ["O", 0.1005, 0.9931, 0.9116], ["Sc", 0.3435, 0.8464, 0.6748], ["O", 0.1561, 0.3282, 0.6446], ["Sc", 0.1645, 0.4783, 0.6723], ["O", 0.0588, 0.8449, 0.8635], ["O", 0.5124, 0.0082, 0.6492], ["O", 0.9185, 0.5226, 0.7002], ["O", 0.1825, 0.1299, 0.8529], ["Sc", 0.5019, 0.6541, 0.6742], ["O", 0.8361, 0.5869, 0.744], ["Sc", 0.5119, 0.2004, 0.9359], ["O", 0.0425, 0.3031, 0.7578], ["O", 0.2117, 0.8636, 0.7439], ["O", 0.5527, 0.8723, 0.8617], ["O", 0.7087, 0.3119, 0.9107], ["Sc", 0.6423, 0.4769, 0.6689], ["O", 0.4355, 0.2953, 0.6759], ["Sc", 0.8266, 0.7716, 0.7294], ["O", 0.0226, 0.3113, 0.6936], ["Si", 0.0582, 0.1682, 0.8487], ["Sc", 0.4439, 0.314, 0.7704], ["O", 0.6129, 0.5277, 0.9221], ["O", 0.1286, 0.3316, 0.8568], ["O", 0.356, 0.0863, 0.7768], ["Sc", 0.6857, 0.0016, 0.6687], ["O", 0.0, 0.8083, 0.6992], ["O", 0.5299, 0.5328, 0.6445], ["O", 0.476, 0.5025, 0.7811], ["Sc", 0.1234, 0.4146, 0.8931], ["O", 0.7705, 0.6438, 0.7971], ["O", 0.3454, 0.6618, 0.6491], ["Sc", 0.1778, 0.1679, 0.9364], ["O", 0.9392, 0.4441, 0.878], ["O", 0.8814, 0.3417, 0.797], ["O", 0.5142, 0.829, 0.6941], ["Sc", 0.6235, 0.9338, 0.7313], ["O", 0.3477, 0.0113, 0.6951], ["Sc", 0.9276, 0.0218, 0.7817], ["O", 0.9573, 0.4441, 0.9598], ["O", 0.9288, 0.0498, 0.8687], ["Sc", 0.3807, 0.7647, 0.8902], ["O", 0.3942, 0.208, 0.9034], ["Sc", 0.9136, 0.8739, 0.886], ["Si", 0.0345, 0.4038, 0.7812], ["Sc", 0.8264, 0.5023, 0.7877], ["O", 0.4995, 0.9818, 0.7542], ["O", 0.9735, 0.1484, 0.8185], ["O", 0.1682, 0.476, 0.8039], ["O", 0.9452, 0.6771, 0.9101], ["Sc", 0.9922, 0.8294, 0.9418], ["O", 0.8114, 0.3361, 0.7422], ["Sc", 0.2487, 0.0265, 0.8789], ["O", 0.5142, 0.6824, 0.9052], ["O", 0.338, 0.4608, 0.6928], ["O", 0.1847, 0.8202, 0.6462], ["O", 0.6914, 0.6675, 0.6929], ["Sc", 0.0171, 0.6624, 0.6667], ["O", 0.3423, 0.1944, 0.9604], ["Sc", 0.5319, 0.1752, 0.683], ["O", 0.6732, 0.8259, 0.6463], ["Si", 0.9479, 0.2953, 0.9504], ["O", 0.3597, 0.2772, 0.7312], ["O", 0.7756, 0.8871, 0.8095], ["O", 0.1734, 0.163, 0.6933], ["Si", 0.6267, 0.6822, 0.929], ["O", 0.3034, 0.2682, 0.8033], ["O", 0.9879, 0.9526, 0.7446], ["Sc", 0.9112, 0.7814, 0.8245], ["O", 0.194, 0.6127, 0.899], ["Sc", 0.0518, 0.6569, 0.8737], ["O", 0.6277, 0.0545, 0.8133], ["O", 0.8402, 0.9833, 0.6931], ["Sc", 0.1656, 0.6579, 0.8115], ["O", 0.9963, 0.9867, 0.6444], ["O", 0.8571, 0.6568, 0.9643], ["O", 0.7593, 0.1695, 0.8687], ["Sc", 0.5747, 0.6963, 0.8561], ["O", 0.1805, 0.8523, 0.9607], ["O", 0.6447, 0.3738, 0.7072], ["Sc", 0.8922, 0.2215, 0.7256], ["O", 0.9843, 0.6319, 0.8251], ["O", 0.7845, 0.0762, 0.7578], ["Sc", 0.8436, 0.8298, 0.6672], ["Sc", 0.3457, 0.4604, 0.8153], ["O", 0.8419, 0.1427, 0.6447], ["O", 0.6802, 0.1129, 0.703], ["Sc", 0.4432, 0.9173, 0.8308], ["Sc", 0.1569, 0.9953, 0.7166], ["O", 0.4642, 0.0147, 0.9603], ["Si", 0.3266, 0.8698, 0.9471], ["O", 0.0263, 0.0075, 0.9627], ["O", 0.3392, 0.902, 0.9126], ["O", 0.8434, 0.655, 0.6462], ["Si", 0.3278, 0.3069, 0.6986], ["O", 0.0545, 0.5604, 0.7689], ["O", 0.0925, 0.2957, 0.9606], ["O", 0.675, 0.7914, 0.7485], ["O", 0.262, 0.737, 0.8508], ["O", 0.1825, 0.6708, 0.6956], ["Sc", 0.6911, 0.1821, 0.779], ["Sc", 0.2462, 0.076, 0.814], ["Si", 0.792, 0.4466, 0.723], ["O", 0.5832, 0.683, 0.9642], ["O", 0.6474, 0.3508, 0.962], ["O", 0.9345, 0.2794, 0.9151], ["O", 0.312, 0.8407, 0.794], ["Sc", 0.7629, 0.0358, 0.8394], ["Sc", 0.4299, 0.4058, 0.8954], ["O", 0.0324, 0.5132, 0.6453], ["Si", 0.346, 0.9432, 0.7656], ["O", 0.6558, 0.3235, 0.6478]]}, "definitions": "The barrier for holes is the channel's valence edge less the insulator's, and that for electrons is the insulator's conduction edge less the channel's. By our own rule, the glass's valence edge passes over one filled level for every 20 anions, which in oxides usually puts it 0.2 to 0.7 eV under the highest, and with nitrogen can put it further. Its conduction edge passes over up to as many empty levels that are spread over fewer than ten atoms.", "run_times": ["r²SCAN and HSE06 on the channel's crystal (4 atoms): 11 s on 16 vCPUs (Intel Xeon).", "melt, quench and vibrations of the glass with PET-MAD, 6 runs (104 atoms): 2,207 to 3,698 s each on 4 vCPUs (AMD EPYC).", "r²SCAN relaxation of the glass in the DFT code, 6 runs (104 atoms): 106 to 353 s each on 16 vCPUs (AMD EPYC, Intel Xeon).", "levels of the glass in the DFT code, once with HSE06 and twice with dielectric-dependent PBE0, 6 runs (104 atoms): 241 to 476 s each on 16 vCPUs (AMD EPYC, Intel Xeon).", "melt and quench of the insulator on the channel with PET-MAD, 10 runs (294 atoms): 1,360 to 2,120 s each on 16 vCPUs (AMD EPYC).", "r²SCAN relaxation of the stack in the DFT code, 10 runs (384 atoms): 360 to 620 s each on 16 vCPUs (AMD EPYC)."]}